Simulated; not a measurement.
{"formula": "Sr3GeO5", "space_group": "P4/ncc", "property": "effective masses", "method": {"name": "r²SCAN without spin–orbit coupling or phonons, as the bare bands' conductivity masses, averaged over each edge's carriers at 300 K", "program": "The DFT code and BoltzTraP2 26.3.1", "known_error": "In our tests against HSE06 with spin–orbit coupling, r²SCAN's mean masses were 8% off for the electrons of 12 semiconductors and 13% off for the holes of nine, which were mostly too light."}, "notes": ["A carrier's mass is the harmonic mean over directions.", "The distance to the next band is the least at one k-point, among the states within 0.1 eV of the edge.", "The remaining notes are on the crystal's structure and ground state.", "The gap in r²SCAN is typically 20 to 30% too narrow, by our tests."], "structure": {"origin_choice": 2, "cell": {"a": 7.074, "c": 11.116}, "sites": [["Sr", "4c", 0.25, 0.25, 0.0114], ["Sr", "8f", 0.0558, 0.9442, 0.25], ["Ge", "4b", 0.75, 0.25, 0], ["O", "4c", 0.25, 0.25, 0.2921], ["O", "16g", 0.0755, 0.663, 0.4023]], "relaxed_in": "r²SCAN", "starting_structure": "a calculated one from the Alexandria database"}, "values": {"electron_mass_mₑ": 0.42, "electron_masses_by_direction_mₑ": {"in the ab plane": 0.42, "along c": 0.4}, "electron_density_of_states_mass_mₑ": 0.41, "effective_density_of_conduction_states_at_300_K_per_cm3": 6.6e+18, "conduction_bottom_at": "Γ", "distance_to_the_next_conduction_band_eV": 1.2, "hole_mass_mₑ": 2.6, "hole_masses_by_direction_mₑ": {"in the ab plane": 2.0, "along c": 8.3}, "hole_density_of_states_mass_mₑ": 14, "effective_density_of_valence_states_at_300_K_per_cm3": 1.3e+21, "valence_top_at": "Γ", "distance_to_the_next_valence_band_eV": 0.0}, "ground_state": {"method": "r²SCAN", "program": "dft", "energy_above_hull_meV_per_atom": 6, "magnetic_order": "none"}, "notes_on_the_results": {"notes": ["Two bands meet at the valence top."]}, "run_times": {"this_property": ["r²SCAN single point with band energies, 6 runs (36 atoms, 16 k-points): from 13 s (bands at 18 k-points) to 89 s (bands at 320 k-points) on 16 vCPUs (AMD EPYC), summing to 5.1 min.", "BoltzTraP2, band interpolation and Boltzmann transport (36 atoms, 11 bands, 605 irreducible k-points): 7 s on 4 vCPUs (AMD EPYC).", "Together these used 82 vCPU-minutes."]}}